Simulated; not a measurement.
{"formula": "MgZr2Zn", "space_group": "Cm", "property": "Bader charges", "method": {"name": "r²SCAN, with Bader's analysis of the density", "program": "our DFT code", "known_error": "In our tests on over 100 crystals, our DFT code's and VASP's mean charges of an element differed by 0.01 e in the median, and by about 0.3 e at most, in perchlorates, where our DFT code's match a calculation with all the electrons."}, "notes": ["Sites are numbered by element in the order of the structure's list, and are given only where an element's atoms differ by 0.05 e or more.", "A Bader charge is not an oxidation state: in a salt it's usually smaller, and in an alloy it also counts how the atoms share the space.", "Our own script averages the atoms' charges, and gives any maximum of the density on a bond between two like atoms of a non-metal or metalloid to those atoms.", "Electrons between the atoms, as in an electride, count as an atom's unless the density has a maximum there."], "values": {"mean_charges_e": {"Mg": 1.39, "Zr": 0.0, "Zn": -1.39}, "charges_of_unlike_sites_e": {"Zr1": 0.19, "Zr2": -0.19}, "mean_basin_volumes_Å3": {"Mg": 7.0, "Zr": 24.7, "Zn": 24.4}}, "structure": {"cell": {"a": 10.779, "b": 3.205, "c": 5.116, "beta": 113.93}, "sites": [["Mg", "2a", 0, 0, 0], ["Zr", "2a", 0.2217, 0, 0.6692], ["Zr", "2a", 0.4585, 0, 0.4661], ["Zn", "2a", 0.7201, 0, 0.1567]], "relaxed_in": "r²SCAN", "starting_structure": "a calculated one from the Alexandria database"}, "ground_state": {"method": "r²SCAN", "program": "our DFT code", "energy_above_hull_meV_per_atom": 96, "magnetic_order": "none"}, "run_times": {"this_property": ["Our DFT code, r²SCAN single point with Bader charges (4 atoms, 3,000 k-points): 78 s on 16 vCPUs (Intel Xeon)."]}}